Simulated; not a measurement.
{"formula": "C17H15CdNO6", "space_group": "C2/c", "property": "point defect", "of": {"defect": "H vacancy", "site": ["H", "8f", 0.1355, 0.4135, 0.9135]}, "method": {"name": "HSE06 supercell at one k-point, with the atoms held where r²SCAN+rVV10 left them after a search in PBEsol, and corrected for its size", "program": "VASP 6.6.1, with our DFT code for the band gap and the permittivities, and pydefect 0.10.1 for the correction"}, "notes": ["Only the nearest neighbours are listed, so longer bonds may be left out.", "The remaining notes are on the crystal's structure and ground state.", "The gap in r²SCAN+rVV10 is typically 20 to 30% too narrow, by our tests."], "caution": "Some of these results are doubtful; see the notes after them.", "structure": {"cell": {"a": 10.053, "b": 20.693, "c": 7.569, "beta": 107.81}, "sites": [["N", "4e", 0, 0.2457, 0.25], ["H", "4e", 0, 0.8518, 0.25], ["H", "8f", 0.0226, 0.256, 0.5958], ["H", "8f", 0.0243, 0.453, 0.5953], ["H", "8f", 0.1355, 0.4135, 0.9135], ["H", "8f", 0.1364, 0.2963, 0.9134], ["H", "8f", 0.2048, 0.0295, 0.2151], ["H", "8f", 0.2142, 0.2413, 0.3188], ["H", "8f", 0.2253, 0.1223, 0.3326], ["Cd", "4e", 0, 0.3556, 0.25], ["C", "4e", 0, 0.0396, 0.25], ["C", "4e", 0, 0.1105, 0.25], ["C", "4e", 0, 0.9041, 0.25], ["C", "8f", 0.0213, 0.4118, 0.8545], ["C", "8f", 0.0222, 0.2976, 0.8542], ["C", "8f", 0.1146, 0.0051, 0.2326], ["C", "8f", 0.1157, 0.0621, 0.7342], ["C", "8f", 0.12, 0.2124, 0.2893], ["C", "8f", 0.1244, 0.1458, 0.2925], ["C", "8f", 0.2428, 0.0969, 0.7223], ["O", "8f", 0.0298, 0.3545, 0.5799], ["O", "8f", 0.1619, 0.4363, 0.3128], ["O", "8f", 0.2464, 0.3433, 0.2469]], "relaxed_in": "r²SCAN+rVV10", "starting_structure": "a measured one from the Crystallography Open Database"}, "values": {"host_band_gap_eV": 4.27, "stable_charges": [1, 0], "transition_levels": [{"charges": "+1/0", "above_valence_band_eV": 1.66, "below_conduction_band_eV": 2.62}]}, "ground_state": {"method": "r²SCAN+rVV10", "program": "our DFT code", "energy_above_hull_meV_per_atom": 193, "magnetic_order": "none"}, "notes_on_the_results": {"notes": ["Charges from +3 to −1 were calculated, in a supercell of 160 atoms whose images lie 10.1 Å apart. There, at one mean-value k-point, away from Γ, VASP relaxed ten defect structures with PBEsol, and then, with r²SCAN+rVV10, the best at each charge that the defect held. A relaxation stops, often at its first step in the second functional, once it is predicted to gain under 4 meV more in the first or 8 meV in the second, and that gain is counted. One that runs out of steps may have up to 50 meV left. The size correction (after Kumagai and Oba) uses a static permittivity of 3.2 to 4.3 by axis. Of two sites it is on the one that is lowest at a charge of +1, by 1.17 eV in PBEsol. Its other charges were started only there, and on another site its levels may differ. Of the eight sites that H has, only three were calculated.", "VASP then ran HSE06 on three of the defect's structures and on the perfect cell, with the atoms held. Those are the states that were stable in r²SCAN or might become so, and the hybrid hasn't tested any other charge. The valence-band top is the perfect cell's highest level, moved by r²SCAN's step from its k-point to the true top, and the gap of 4.3 eV is HSE06's by our DFT code.", "As the Fermi level rises through the gap, the defect's charge goes from +1 to 0. (+1/0) lies 1.66 eV above the valence-band top and 2.62 eV below the conduction-band bottom. No negative state was found to be stable in the gap (though the crossing (0/−1) lies only 0.30 eV inside the conduction band).", "Counting from the valence-band top, the study from r²SCAN+rVV10's energies, in the same gap, has (+1/0) at 1.61 eV.", "At a charge of +1, one H atom nearby moves 1.0 Å, and then has 1 C at 1.10 Å, while 2 other H atoms move 0.6 to 1.0 Å. At a charge of 0, with one unpaired electron and 72% of the atoms' spin on one C, its nearest C (at first 1.10 Å away) moves by under 0.05 Å on average.", "It didn't settle on every site, so a lower one may have been missed.", "HSE06 often makes so wide a gap too narrow, by a few tenths of an eV or, in the widest, by over 2 eV, so levels may lie further from one edge or both than is given, and one just inside the true gap may be missed."], "on_the_method": {"known_error": "This sort of defect wasn't checked systematically, but donors' levels deeper than 0.1 eV were 0.3 eV from measured ones on average, and anion vacancies' 0.5 eV."}}, "run_times": {"this_property": ["Our DFT code, r²SCAN single point, 2 runs (80 atoms): 12 s (20 k-points) and 19 s (60 k-points) on 16 vCPUs (AMD EPYC).", "Our DFT code, r²SCAN single point with band energies, 4 runs (80 atoms): from 16 s (24 k-points, bands at 4 k-points) to 34 s (20 k-points, bands at 46 k-points) on 16 vCPUs, summing to 98 s.", "Our DFT code, HSE06 single point with band energies (80 atoms, 9 k-points, bands at 2 k-points): 3.3 min on 32 vCPUs (Intel Xeon).", "Our DFT code, r²SCAN DFPT Γ-point phonons, permittivity and Born charges with their ground state (80 atoms, 20 k-points, further k-points of its own for the field's response): 5.7 min on 16 vCPUs (Intel Xeon).", "pydefect, finite-size charge corrections, 10 runs: 2 to 4 s each on 4 vCPUs, summing to 25 s.", "Its runs, timed or not, include those on the perfect crystal, and the semilocal search for the defect's structures."]}}